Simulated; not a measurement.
{"formula": "CsBiHgCl6", "space_group": "P312", "property": "relaxed structure and formation energy", "method": {"name": "r²SCAN+rVV10", "program": "dft"}, "notes": ["A learned potential took the relaxation's first steps, and DFT finished it. No distortion of lower symmetry was looked for, except any that an order of spins or orbitals brings, so the crystal may be unstable against one.", "The values with spin–orbit coupling rest on a further run, with no atom moved. All the others leave it out. In our tests on four compounds of Pb, formation energies lay 0.12 eV per atom below measured enthalpies on average without the coupling, and 0.03 below with it.", "The hull is built from a list of measured and predicted phases of these elements, in the same method. Most of those were relaxed by a learned potential and then loosely by DFT, which in a few left the potential's cell as it was.", "Without spin–orbit coupling, which lowers free atoms of Tl, Pb, Bi and Po, the cohesive energy is too high.", "The formation energy is relative to bcc Cs, rhombohedral Bi, solid Hg and Cl₂ molecules.", "Our list of phases has no other structure of this formula, so none was compared."], "caution": "Some of these results are doubtful; see the notes after them.", "structure": {"cell": {"a": 7.022, "c": 7.468}, "sites": [["Cs", "1a", 0, 0, 0], ["Bi", "1d", "1/3", "2/3", 0.5], ["Hg", "1f", "2/3", "1/3", 0.5], ["Cl", "6l", 0.3813, 0.0045, 0.7103]], "relaxed_in": "r²SCAN+rVV10", "before_relaxation": {"source": "a calculated one from the Alexandria database", "space_group": "P312", "cell": {"a": 7.165, "c": 7.696}, "sites": [["Cs", "1a", 0, 0, 0], ["Bi", "1d", "1/3", "2/3", 0.5], ["Hg", "1f", "2/3", "1/3", 0.5], ["Cl", "6l", 0.3796, 0.0006, 0.7038]]}}, "values": {"formation_energy_eV_per_atom": -1.348, "energy_above_hull_meV_per_atom": 53, "cohesive_energy_eV_per_atom": 2.67, "band_gap_eV": 3.38, "gap_is_direct": false, "least_direct_gap_eV": 3.57, "density_g_per_cm3": 3.93, "volume_Å3_per_atom": 35.43, "magnetic_order": "none", "formation_energy_with_spin_orbit_eV_per_atom": -1.294, "band_gap_with_spin_orbit_eV": 3.32, "least_direct_gap_with_spin_orbit_eV": 3.32, "dimensions_of_bonding": 3, "is_polar": false, "nearest_neighbours_Å": {"Hg–Cl": 2.68, "Bi–Cl": 2.72, "Cs–Cl": 3.43}, "neighbours": {"Cs": "6 Cl at 3.43 Å [CsCl₆ octahedron, angles 84 to 96°]", "Bi": "6 Cl at 2.72 Å [BiCl₆ octahedron, angles 82 to 99°]", "Hg": "6 Cl at 2.68 Å [HgCl₆ octahedron, angles 84 to 99°]", "Cl": "1 Hg at 2.68 Å, 1 Bi at 2.72 Å (Hg–Cl–Bi 97°) and 1 Cs at 3.43 Å"}, "lowest_mixture_of_other_formulas": [{"formula": "CsBi2Cl7", "space_group": "Pnma", "share_of_atoms": 0.389, "formation_energy_eV_per_atom": -1.507, "structure_is_by_analogy": true}, {"formula": "CsHg5Cl11", "space_group": "C2/m", "share_of_atoms": 0.378, "formation_energy_eV_per_atom": -1.046, "structure_is_from": "the Materials Project"}, {"formula": "Cs3Bi2Cl9", "space_group": "Pnma", "share_of_atoms": 0.233, "formation_energy_eV_per_atom": -1.798, "structure_is_from": "the Materials Project"}], "energy_above_that_mixture_meV_per_atom": 53}, "notes_on_the_results": {"notes": ["Through its 6 Cl, Bi shares edges with 3 Hg. Through its 6 Cl, Hg shares edges with 3 Bi. That count leaves out Cs.", "No moments survive from a start with parallel spins.", "The band gap is indirect, from a point near k = (0.67, −0.33, 0.47) to Γ. The least direct gap lies at Γ. Here k is in the reciprocal axes of the conventional cell.", "Spin–orbit coupling narrows the gap in r²SCAN+rVV10 little, if at all. In our tests on such compounds of Pb, Bi or Po, that gap was typically 20 to 30% narrower than HSE06's, which may itself be too wide."], "on_the_method": {"known_error": "On compounds with a large volume per atom in our tests, it missed measured formation enthalpies by 0.06 eV per atom and volumes by 1.7% on average. Its competing phases and elements may have used any of our builds. Put on one zero, their energies agreed within 0.13 meV per atom in nine of ten, but about one magnetic run in fifty ended in another state."}}, "run_times": {"relaxation_and_ground_state": ["The learned potential PET-MAD, first guess at the structure, which DFT may not use (9 atoms): 8 s on 4 vCPUs (AMD EPYC).", "r²SCAN+rVV10 single point, 2 runs (9 atoms): 12 s (3×3×3 k-mesh) and 17 s (48 k-points, spin-polarised) on 4 vCPUs (Intel Xeon).", "r²SCAN+rVV10 relaxation (9 atoms, 48 k-points, 8 steps): 27 s on 4 vCPUs (Intel Xeon).", "r²SCAN+rVV10 relaxation (9 atoms, 150 k-points, 2 steps): 9 s on 16 vCPUs (Intel Xeon).", "r²SCAN+rVV10 single point with band energies, 2 runs (9 atoms, 48 k-points): 15 s (bands at 34 k-points) and 17 s (bands at 22 k-points) on 4 vCPUs.", "r²SCAN+rVV10+SOC single point with band energies (9 atoms, 3×3×3 k-mesh, bands at 10 k-points): 10 s on 16 vCPUs (Intel Xeon).", "Together these used 11 vCPU-minutes."]}}